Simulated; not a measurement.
{"layers_of": "Me-amd", "formula": "C4H9N2", "series": "Only the coverage changes.", "abbreviations": {"Me-amd": "N,N'-dimethylacetamidinate, C4H9N2"}, "face": "RuAl(100)", "about": "Part of a network of reactions for the thermal atomic layer deposition of RuAl on itself. The slab was cut from the crystal at rev-vdW-DF2's lattice (a = 2.993 Å), and is 8.8 Å thick, with its lowest 57% of atoms held and Al outermost. In rev-vdW-DF2 it had the lowest surface energy of 8 endings of 5 low-index faces that aren't polar, each in its smallest cell, at chemical potentials midway between those of the film's equilibria with its two neighbouring solids. In rev-vdW-DF2's tests of this slab with Cl, CO and an adatom, a finer k-mesh than the energies' moved an energy of adsorption by up to 0.02 eV (0.9%), a wider cell (where the site was the same) by 0.02 eV (0.9%), and more held layers by 0.02 eV (1.2%), where the percentages are of those energies' mean size.", "method": "Plane-wave PAW DFT in our DFT code. rev-vdW-DF2 made the structures and vibrations, from starts that learned potentials proposed, and r²SCAN+rVV10, optB88-vdW and RPBE are single points on those structures. optB88-vdW is close kin to rev-vdW-DF2, so their agreement shows little. RPBE has no dispersion, so it binds large fragments too weakly, to the slab and to each other. A star marks what is adsorbed. Energies are electronic, with no zero-point energy unless they say so. PET-MAD ran with D3 dispersion. The slab is Al72Ru54, with its lowest 72 atoms held, in a cell of 1.61 nm² by 30 Å, with a dipole correction. Its k-mesh is 2×2 shifted for structures and 3×3 for energies, which are extrapolated from a Gaussian smearing of 0.2 eV. Each energy had a search for lower electronic states. rev-vdW-DF2's also tested for a magnet, and the other methods have spin only where it found one. Each layer is the lowest that was found with every copy whole and touching the slab, and with no atom of the slab over about 1.8 Å from its site. It has to repeat with the cell, so an order that doesn't fit is missed. Copies may not come within bonding distance, of about 1.25 single bonds, except by metal, Si or B atoms, or as bare P. Nothing here tests a layer against breaking up, or against a compound of the film. The cell holds only a few copies, and some counts can't pack evenly in it. So where the binding jumps, and by how much, depends on the cell as well as on the ligand. ", "known_errors": ["Against 9 binding energies of H, O and small molecules on Ru, Rh and Ir, derived from measurements, the mean absolute error was 0.33 eV (29% of the mean size) in rev-vdW-DF2, 0.49 (43%) in r²SCAN+rVV10, 0.33 (29%) in optB88-vdW and 0.29 (25%) in RPBE. In rev-vdW-DF2, all of them were too strong. RPBE's error is mostly that of NH₃ and two alkanes, which it binds too weakly or not at all. In rev-vdW-DF2, 7 differences between them of over 0.2 eV (0.61 on average) were 25% off, and 100% had the right sign. So rev-vdW-DF2 missed our pass mark (0.2 eV and 25%, with differences under 50% off and 85% right in sign). Trends between faces are barely tested. No measured case had a halogen, a precursor or a large ligand, or was on Mo or a compound.", "Against the 7 densest layers seen in vacuum on Ru and Rh, the mean absolute error was 0.10 of a layer (17% of the mean size) in rev-vdW-DF2, 0.14 (23%) in r²SCAN+rVV10, 0.10 (17%) in optB88-vdW and 0.08 (14%) in RPBE. Ours end where one more molecule binds by under 30 kT, partly at assumed temperatures, and Cl's and Br's were 56% and 31% too dense in rev-vdW-DF2, though slow sticking may limit the measured ones. Against 2 measured falls of binding with coverage on Ru, the mean absolute error was 0.18 eV (41% of the mean size) in rev-vdW-DF2, 0.15 (34%) in r²SCAN+rVV10, 0.18 (40%) in optB88-vdW and 0.07 (16%) in RPBE. So rev-vdW-DF2 met our pass mark (20% in the layers, and 0.2 eV and 50% in the falls). No measured case was of a large ligand, or on Mo or a compound.", "For 42 random fragments and faces, a search twice as long from another seed differed by 0.010 eV a copy on average over 216 counts (4% of their mean change with coverage), and 0.24 at worst, where no atom of the slab had moved by over 0.8 Å. Where one had, it was 0.037 eV a copy on average over 69 counts (11% of their mean change with coverage), and 0.23 at worst.", "In 54 random cases with no spin in the narrower cells, VASP's r²SCAN+rVV10 gave the changes in a copy's mean energy with coverage within 0.011 eV of this program's on average (2.4% of their mean size), and 0.05 eV at worst."], "search": "At each count the learned potential PET-MAD began 48 to 96 relaxations, of ordered and random arrangements and of changes to the lowest. Another learned potential also ranked the lowest, with short anneals. DFT relaxed up to 4 of each count, and a lower one may exist.", "reaction": "4 CH4(g) + 2 NH3(g) → Me-amd* + 6.5 H2(g)", "how_to_read": "A further copy's energy is the mean for those added since the row before. Structures have z from the clean slab's highest atom, and leave out H. Distances between copies leave out H.", "clean_face_in_rev-vdW-DF2": {"sides_Å": [[12.7, 0.0], [0.0, 12.7]], "repeats_of_its_smallest_cell": 18, "work_function_eV": 3.39, "highest_atoms_Å": "Ru 10.58 8.46 -1.25; Ru 6.35 8.46 -1.25; Ru 8.46 6.35 -1.25; Ru 10.58 4.23 -1.25; Ru 2.12 8.46 -1.25; Ru 4.23 6.35 -1.25; Ru 6.35 4.23 -1.25; Ru 8.46 2.12 -1.25; Ru 10.58 0.00 -1.25; Ru 0.00 6.35 -1.24; Ru 2.12 4.23 -1.25; Ru 4.23 2.12 -1.25; Ru 6.35 0.00 -1.25; Ru 8.46 10.58 -1.25; Ru 0.00 2.12 -1.24; Ru 2.12 0.00 -1.25; Ru 4.23 10.58 -1.25; Ru 0.00 10.58 -1.24; Al 10.58 10.58 0.00; Al 6.35 10.58 0.00; Al 8.47 8.46 0.00; Al 10.58 6.35 0.00; Al 2.12 10.58 0.00; Al 4.23 8.46 0.00; Al 6.35 6.35 0.00; Al 8.46 4.23 0.00; Al 10.58 2.12 0.00; Al 0.00 8.46 0.00; Al 2.12 6.35 0.00; Al 4.23 4.23 0.00; Al 6.35 2.12 0.00; Al 8.46 0.00 0.00; Al 0.00 4.23 0.00; Al 2.12 2.12 0.00; Al 4.23 0.00 0.00; Al 0.00 0.00 0.00"}, "layers": [{"copies": 1, "per_nm²": 0.6, "each_further_copy_eV": {"rev-vdW-DF2": 2.09, "r²SCAN+rVV10": 2.66, "optB88-vdW": 1.89, "RPBE": 3.81, "range": "1.92 eV, 73% of their mean size (0.77 eV without RPBE)", "signs": "agree"}, "in_rev-vdW-DF2": {"copies_by_their_bonds": {"N to 1 Al (×2)": 1}, "bonds_to_the_slab_Å": {"N–Al": "1.97"}, "mean_bader_charge_e": -0.99, "work_function_eV": 2.89, "largest_move_of_a_slab_atom_Å": 0.2, "structure_Å": "C 13.32 4.88 2.94; N 12.48 3.99 2.13; C 11.72 3.10 2.78; C 11.86 2.96 4.28; N 10.83 2.32 2.13; C 9.96 1.47 2.95"}}, {"copies": 2, "per_nm²": 1.2, "each_further_copy_eV": {"rev-vdW-DF2": 2.03, "r²SCAN+rVV10": 2.59, "optB88-vdW": 1.79, "RPBE": 4.04, "range": "2.25 eV, 86% of their mean size (0.80 eV without RPBE)", "signs": "agree"}, "mean_of_all_copies_eV": {"rev-vdW-DF2": 2.06, "r²SCAN+rVV10": 2.62, "optB88-vdW": 1.84, "RPBE": 3.92}, "in_rev-vdW-DF2": {"copies_by_their_bonds": {"N to 1 Al (×2)": 2}, "bonds_to_the_slab_Å": {"N–Al": "1.97"}, "to_the_nearest_other_copy_Å": "3.29", "mean_bader_charge_e": -1.0, "work_function_eV": 2.56, "largest_move_of_a_slab_atom_Å": 0.19, "structure_Å": "C 9.83 5.80 2.92; N 10.71 6.65 2.12; C 11.45 7.57 2.76; C 11.20 7.82 4.23; N 12.40 8.29 2.13; C 13.25 9.15 2.94; C 10.02 1.44 2.94; N 10.88 2.30 2.13; C 11.82 3.02 2.76; C 12.07 2.77 4.23; N 12.56 3.93 2.12; C 13.44 4.78 2.92"}}, {"copies": 3, "per_nm²": 1.9, "each_further_copy_eV": {"rev-vdW-DF2": 2.1, "r²SCAN+rVV10": 2.66, "optB88-vdW": 1.85, "RPBE": 3.96, "range": "2.11 eV, 80% of their mean size (0.81 eV without RPBE)", "signs": "agree"}, "mean_of_all_copies_eV": {"rev-vdW-DF2": 2.07, "r²SCAN+rVV10": 2.63, "optB88-vdW": 1.84, "RPBE": 3.93}, "in_rev-vdW-DF2": {"copies_by_their_bonds": {"N to 1 Al (×2)": 3}, "bonds_to_the_slab_Å": {"N–Al": "1.97 to 1.98"}, "to_the_nearest_other_copy_Å": "3.29 to 3.64", "mean_bader_charge_e": -1.01, "work_function_eV": 2.26, "largest_move_of_a_slab_atom_Å": 0.19, "structure_Å": "C 9.84 5.81 2.92; N 10.71 6.66 2.11; C 11.43 7.60 2.75; C 11.14 7.89 4.21; N 12.37 8.32 2.12; C 13.16 9.26 2.93; C 10.03 1.43 2.94; N 10.88 2.30 2.13; C 11.82 3.02 2.76; C 12.06 2.78 4.23; N 12.55 3.94 2.12; C 13.42 4.80 2.92; C 3.74 7.67 2.93; N 4.53 8.61 2.13; C 5.44 9.37 2.76; C 5.67 9.14 4.24; N 6.16 10.31 2.13; C 6.99 11.19 2.94"}}, {"copies": 4, "per_nm²": 2.5, "each_further_copy_eV": {"rev-vdW-DF2": 1.99, "r²SCAN+rVV10": 2.55, "optB88-vdW": 1.71, "RPBE": 4.13, "range": "2.42 eV, 93% of their mean size (0.84 eV without RPBE)", "signs": "agree"}, "mean_of_all_copies_eV": {"rev-vdW-DF2": 2.05, "r²SCAN+rVV10": 2.61, "optB88-vdW": 1.81, "RPBE": 3.98}, "in_rev-vdW-DF2": {"copies_by_their_bonds": {"N to 1 Al (×2)": 4}, "bonds_to_the_slab_Å": {"N–Al": "1.98"}, "to_the_nearest_other_copy_Å": "3.29", "mean_bader_charge_e": -1.01, "work_function_eV": 2.05, "largest_move_of_a_slab_atom_Å": 0.18, "structure_Å": "C 6.81 2.91 2.93; N 6.02 1.97 2.12; C 5.08 1.25 2.75; C 4.79 1.54 4.21; N 4.37 0.31 2.11; C 3.51 -0.56 2.92; C 9.86 5.79 2.92; N 10.72 6.66 2.11; C 11.43 7.60 2.75; C 11.14 7.88 4.21; N 12.37 8.32 2.12; C 13.16 9.26 2.93; C 10.12 1.33 2.93; N 10.90 2.26 2.12; C 11.85 2.98 2.75; C 12.13 2.70 4.21; N 12.56 3.93 2.11; C 13.42 4.79 2.92; C 3.77 7.67 2.93; N 4.56 8.61 2.12; C 5.50 9.33 2.75; C 5.79 9.05 4.21; N 6.21 10.28 2.11; C 7.07 11.14 2.92"}}, {"copies": 5, "per_nm²": 3.1, "each_further_copy_eV": {"rev-vdW-DF2": 2.67, "r²SCAN+rVV10": 3.21, "optB88-vdW": 2.37, "RPBE": 5.61, "range": "3.24 eV, 94% of their mean size (0.84 eV without RPBE)", "signs": "agree"}, "mean_of_all_copies_eV": {"rev-vdW-DF2": 2.17, "r²SCAN+rVV10": 2.73, "optB88-vdW": 1.92, "RPBE": 4.31}, "in_rev-vdW-DF2": {"copies_by_their_bonds": {"N to 1 Al (×2)": 5}, "bonds_to_the_slab_Å": {"N–Al": "1.96 to 2.00"}, "to_the_nearest_other_copy_Å": "3.04 to 3.23", "mean_bader_charge_e": -1.01, "work_function_eV": 1.96, "largest_move_of_a_slab_atom_Å": 0.2, "structure_Å": "C 7.57 3.87 2.92; N 8.58 4.59 2.14; C 9.49 5.32 2.79; C 9.50 5.39 4.31; N 10.43 6.04 2.13; C 11.57 6.50 2.91; C 3.18 4.09 2.89; N 4.23 4.73 2.11; C 4.92 5.72 2.70; C 4.52 6.13 4.11; N 5.91 6.37 2.08; C 6.73 7.29 2.87; C 10.08 9.74 2.87; N 10.92 10.65 2.10; C 11.87 11.33 2.76; C 12.15 10.97 4.20; N 12.60 12.28 2.16; C 13.52 13.04 2.99; C 4.46 13.52 2.96; N 4.03 12.41 2.10; C 3.54 11.32 2.71; C 3.96 11.01 4.14; N 2.71 10.47 2.09; C 2.26 9.30 2.83; C 11.18 2.80 2.88; N 10.34 1.90 2.09; C 9.55 1.04 2.75; C 9.70 0.90 4.25; N 8.63 0.30 2.11; C 7.69 -0.46 2.93"}}, {"copies": 6, "per_nm²": 3.7, "each_further_copy_eV": {"rev-vdW-DF2": 3.72, "r²SCAN+rVV10": 4.1, "optB88-vdW": 3.48, "RPBE": 7.03, "range": "3.55 eV, 77% of their mean size (0.62 eV without RPBE)", "signs": "agree"}, "mean_of_all_copies_eV": {"rev-vdW-DF2": 2.43, "r²SCAN+rVV10": 2.96, "optB88-vdW": 2.18, "RPBE": 4.76}, "in_rev-vdW-DF2": {"copies_by_their_bonds": {"N to 1 Al (×2)": 6}, "bonds_to_the_slab_Å": {"N–Al": "1.95 to 2.02"}, "to_the_nearest_other_copy_Å": "2.96 to 3.08", "mean_bader_charge_e": -1.01, "work_function_eV": 1.8, "largest_move_of_a_slab_atom_Å": 0.22, "structure_Å": "C 3.83 7.81 2.93; N 4.57 8.76 2.11; C 5.37 9.64 2.74; C 5.46 9.64 4.26; N 6.12 10.51 2.05; C 7.02 11.40 2.77; C -0.53 7.85 2.99; N 0.29 8.71 2.16; C 1.08 9.59 2.80; C 1.05 9.68 4.33; N 1.91 10.42 2.15; C 2.84 11.16 2.99; C 1.34 1.17 2.62; N 2.28 2.10 2.01; C 3.03 2.93 2.74; C 2.95 2.80 4.26; N 3.82 3.84 2.16; C 4.56 4.73 3.05; C 7.68 7.61 2.69; N 8.64 8.48 2.04; C 9.41 9.31 2.75; C 9.36 9.24 4.27; N 10.21 10.21 2.14; C 10.97 11.10 3.01; C 10.08 1.43 2.92; N 10.87 2.33 2.10; C 11.70 3.17 2.75; C 11.79 3.04 4.26; N 12.46 4.05 2.09; C 13.30 4.96 2.86; C 5.84 1.61 3.05; N 6.68 2.44 2.19; C 7.48 3.33 2.80; C 7.50 3.44 4.32; N 8.28 4.16 2.12; C 9.19 4.98 2.90"}}, {"copies": 7, "per_nm²": 4.3, "each_further_copy_eV": {"rev-vdW-DF2": 7.34, "r²SCAN+rVV10": 7.87, "optB88-vdW": 7.16, "RPBE": 11.19, "range": "4.03 eV, 48% of their mean size (0.71 eV without RPBE)", "signs": "agree"}, "mean_of_all_copies_eV": {"rev-vdW-DF2": 3.13, "r²SCAN+rVV10": 3.66, "optB88-vdW": 2.89, "RPBE": 5.68}, "in_rev-vdW-DF2": {"copies_by_their_bonds": {"N to 1 Al (×2)": 6, "N to 1 Al": 1}, "bonds_to_the_slab_Å": {"N–Al": "1.95 to 2.05"}, "to_the_nearest_other_copy_Å": "2.72 to 2.98", "mean_bader_charge_e": -0.98, "work_function_eV": 2.09, "largest_move_of_a_slab_atom_Å": 0.34, "structure_Å": "C 12.05 9.19 2.42; N 11.56 10.49 1.97; C 11.92 11.54 2.72; C 12.08 11.36 4.22; N 12.11 12.72 2.14; C 12.11 13.91 2.96; C 9.21 12.98 3.01; N 8.24 12.32 2.17; C 7.34 11.57 2.82; C 7.36 11.53 4.34; N 6.43 10.86 2.14; C 5.32 10.35 2.92; C 8.97 9.40 3.00; N 9.15 8.21 2.19; C 9.77 7.22 2.82; C 10.04 7.29 4.32; N 10.29 6.20 2.13; C 10.68 5.05 2.93; C 0.65 5.99 2.42; N 0.63 4.62 1.94; C 1.26 3.71 2.70; C 1.19 3.81 4.22; N 1.88 2.67 2.14; C 2.66 1.89 3.08; C 5.80 1.12 2.88; N 5.61 2.29 2.06; C 5.10 3.34 2.72; C 5.20 3.36 4.24; N 4.50 4.31 2.03; C 3.93 5.42 2.75; C 6.19 7.48 2.68; N 6.68 6.29 2.03; C 7.35 5.36 2.71; C 7.43 5.51 4.22; N 7.97 4.36 2.06; C 8.38 3.15 2.73; C 2.61 7.58 4.55; N 2.45 8.31 3.30; C 2.48 9.62 3.40; C 2.79 10.23 4.77; N 2.24 10.44 2.33; C 2.32 11.84 2.67"}}, {"copies": 8, "per_nm²": 5.0, "each_further_copy_eV": {"rev-vdW-DF2": 7.72, "r²SCAN+rVV10": 8.37, "optB88-vdW": 7.47, "RPBE": 9.91, "range": "2.44 eV, 29% of their mean size (0.90 eV without RPBE)", "signs": "agree"}, "mean_of_all_copies_eV": {"rev-vdW-DF2": 3.71, "r²SCAN+rVV10": 4.25, "optB88-vdW": 3.46, "RPBE": 6.21}, "in_rev-vdW-DF2": {"copies_by_their_bonds": {"N to 1 Al (×2)": 5, "no bond to the slab": 1, "H to 1 Al; N to 1 Al": 1, "N to 1 Al": 1}, "bonds_to_the_slab_Å": {"H–Al": "2.00", "N–Al": "1.90 to 2.17"}, "to_the_nearest_other_copy_Å": "2.63 to 2.87", "mean_bader_charge_e": -0.92, "work_function_eV": 3.18, "largest_move_of_a_slab_atom_Å": 0.42, "structure_Å": "C -0.02 8.14 6.73; N 0.32 8.27 5.33; C 1.07 7.34 4.76; C 1.52 6.13 5.59; N 1.42 7.52 3.48; C 2.07 6.54 2.73; C 5.79 1.14 2.39; N 4.44 0.65 2.47; C 3.96 0.67 3.78; C 4.90 0.50 4.98; N 2.72 0.91 4.04; C 2.27 0.89 5.42; C 7.30 6.45 2.86; N 6.25 5.89 2.06; C 5.35 5.20 2.75; C 5.33 5.31 4.26; N 4.50 4.38 2.14; C 3.96 3.40 3.07; C 1.28 11.72 2.52; N 2.19 10.72 1.95; C 2.91 9.91 2.74; C 2.80 10.08 4.23; N 3.74 9.02 2.19; C 4.47 8.17 3.12; C 8.93 12.13 4.70; N 9.30 11.46 3.47; C 10.50 10.95 3.42; C 11.36 10.96 4.67; N 11.03 10.47 2.23; C 12.06 9.45 2.39; C 9.52 8.20 3.04; N 8.54 8.85 2.20; C 7.61 9.54 2.86; C 7.54 9.48 4.38; N 6.65 10.19 2.18; C 5.78 10.98 3.00; C 11.66 6.12 2.93; N 10.59 5.60 2.09; C 9.75 4.75 2.68; C 9.91 4.48 4.17; N 8.76 4.19 2.00; C 7.79 3.37 2.69; C 13.99 3.57 2.61; N 12.72 3.48 1.93; C 11.88 2.64 2.54; C 12.18 2.16 3.93; N 10.84 2.14 1.89; C 10.10 1.16 2.63"}}], "denser_layers": "The search stopped once further copies bound over 3.5 eV more weakly than a lone one on PET-MAD. Beyond 6 in the cell further copies bind over 3.5 eV more weakly than a lone one in rev-vdW-DF2, so those rows are forced packings. A real layer may saturate well before that.", "lower_structures": ["In rev-vdW-DF2, with 8 in the cell, a start in which a copy rose out of contact with the slab ended 2.29 eV a cell lower, so that layer is at best metastable."], "whether_the_methods_agree_on_further_copies": {"margin_eV": 0.05, "on_each_member's_sign": {"agree": 8, "disagree": 0}, "on_each_pair's_order": {"agree": 21, "disagree": 6, "too_close_to_tell": 1}}, "run_times": ["a search for a fragment's layers with the learned potential PET-MAD (246 atoms): 6,100 s on 16 vCPUs (AMD EPYC).", "anneals by molecular dynamics, and relaxations with a learned potential, and not DFT, 8 runs (141 to 246 atoms): 76 to 142 s each on one shared H100.", "relaxations with a learned potential, and not DFT, 8 runs (141 to 246 atoms): 1 to 4 s each on one shared H100.", "rev-vdW-DF2 relaxation of a slab in our DFT code, 32 runs (126 to 246 atoms): 84 to 1,119 s each on 16 vCPUs (AMD EPYC).", "rev-vdW-DF2 single point on a slab in our DFT code, with a search for lower electronic states, 6 runs (126 to 186 atoms): 59 to 556 s each on 16 vCPUs (AMD EPYC).", "r²SCAN+rVV10 single point on a slab in our DFT code, with a search for lower electronic states, 5 runs (126 to 186 atoms): 273 to 438 s each on 16 vCPUs (AMD EPYC).", "optB88-vdW single point on a slab in our DFT code, with a search for lower electronic states, 5 runs (126 to 186 atoms): 100 to 164 s each on 16 vCPUs (AMD EPYC).", "RPBE single point on a slab in our DFT code, with a search for lower electronic states, 5 runs (126 to 186 atoms): 68 to 140 s each on 16 vCPUs (AMD EPYC).", "rev-vdW-DF2 single point on a slab in our DFT code, with a search for lower electronic states, 4 runs (201 to 246 atoms): 288 to 330 s each on 32 vCPUs (AMD EPYC).", "r²SCAN+rVV10 single point on a slab in our DFT code, with a search for lower electronic states, 4 runs (201 to 246 atoms): 235 to 265 s each on 32 vCPUs (AMD EPYC).", "optB88-vdW single point on a slab in our DFT code, with a search for lower electronic states, 4 runs (201 to 246 atoms): 84 to 107 s each on 32 vCPUs (AMD EPYC).", "RPBE single point on a slab in our DFT code, with a search for lower electronic states, 4 runs (201 to 246 atoms): 65 to 82 s each on 32 vCPUs (AMD EPYC)."]}